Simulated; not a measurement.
{"formula": "CsSCN", "space_group": "Pnma", "property": "the elastic constants, and the bulk, shear and Young's moduli", "method": {"name": "small strains, starting from the crystal as relaxed in SCAN", "program": "VASP 6.6.1", "run_in": "SCAN", "as_run": ["VASP strained the relaxed crystal, in SCAN."], "in_general": "The cell is strained slightly along each independent direction, its atoms are relaxed, and the elastic constants are read from the stresses, in the ground state's own method and magnetic order. The moduli are Hill's means for a dense polycrystal at 0 K. They say how a perfect crystal gives at first, and nothing of when it yields or breaks. Our DFT code, VASP or ABINIT gives the forces and stresses, and our own scripts fit the constants to them. Outside our DFT code they also relax the atoms, and they correct VASP's stress for its cutoff."}, "notes": ["VASP strained the relaxed crystal, in SCAN."], "caution": "Some of these results are doubtful; see the notes after them.", "structure": {"cell": {"a": 8.01, "b": 6.265, "c": 8.369}, "sites": [["Cs", "4c", 0.176, 0.25, 0.1084], ["C", "4c", 0.1727, 0.25, 0.5603], ["N", "4c", 0.2863, 0.25, 0.471], ["S", "4c", 0.0192, 0.25, 0.6879]], "relaxed_in": "SCAN", "starting_structure": "a calculated one from the Materials Project"}, "values": {"bulk_modulus_in_GPa": 14, "shear_modulus_in_GPa": 5, "Young's_modulus_in_GPa": 14}, "notes_on_the_results": {"notes": ["Elastic constants in GPa (atoms relaxed under strains of about 1%, x along a and y in the plane of a and b): C₁₁ = 20.3, C₁₂ = 7.5, C₁₃ = 15.2, C₂₂ = 23.8, C₂₃ = 6.0, C₃₃ = 29.8, C₄₄ = 2.4, C₅₅ = 9.3, C₆₆ = 3.2.", "A polycrystal, by Hill's mean: bulk modulus 14.3 GPa, shear modulus 5.1 GPa, Young's modulus 13.8 GPa, Poisson's ratio 0.34. The crystal is so anisotropic that the mean is only a rough guide, since Reuss's and Voigt's bounds put the shear modulus between 4.3 and 6.0 GPa."]}, "run_times": {"this_calculation": ["The learned potential PET-OMat, finite-difference Hessian to precondition DFT's relaxation, 7 runs (16 atoms): 8 to 11 s each on 4 vCPUs (AMD EPYC), summing to 73 s.", "VASP, SCAN relaxation in a fixed cell for the elastic constants, 7 runs (16 atoms, 48 k-points): from 5.0 min (3 steps) to 31 min (10 steps) on 16 vCPUs, summing to 2.6 h.", "Together these used 41 vCPU-hours."]}}